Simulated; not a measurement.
{"formula": "Zr2SnSb3", "space_group": "P-4m2", "property": "relaxed structure and formation energy", "method": {"name": "r²SCAN", "program": "dft", "known_error": "On compounds other than oxides and halides in our tests, it missed measured formation enthalpies by 0.06 eV per atom and volumes by 1.6% on average. Its competing phases and elements may have used any of our builds. Put on one zero, their energies agreed within 0.13 meV per atom in nine of ten, but about one magnetic run in fifty ended in another state."}, "notes": ["A learned potential took the relaxation's first steps, and DFT finished it. No distortion of lower symmetry was looked for, except any that an order of spins or orbitals brings, so the crystal may be unstable against one.", "The values with spin–orbit coupling rest on a further run, with no atom moved. All the others leave it out.", "The hull is built from a list of measured and predicted phases of these elements, in the same method. Most of those were relaxed by a learned potential and then loosely by DFT, which in a few left the potential's cell as it was.", "In our tests the cohesive energies of 22 transition metals missed by 0.4 eV per atom on average, and a compound carries its elements' errors in proportion.", "The states at the Fermi level are averaged over about 0.1 eV.", "A label such as Sb1 counts that element's sites, in the structure's order.", "The formation energy is relative to ω-Zr (lower in r²SCAN than its usual form), grey Sn and rhombohedral Sb.", "r²SCAN puts grey tin, the reference for Sn, about 0.1 eV per atom too far below white tin, the metal (against the real difference in Mehl et al., arXiv:2010.07168). So a metal's formation energy can be about 0.1 eV too high for each Sn atom, as our fit to measured intermetallics also finds, with a wide scatter. That changes its energy above the hull only where elemental Sn is a competing phase."], "values": {"formation_energy_eV_per_atom": -0.577, "energy_above_hull_meV_per_atom": 28, "cohesive_energy_eV_per_atom": 4.29, "band_gap_eV": 0.0, "states_at_fermi_level_per_eV_per_atom": 0.33, "unenhanced_sommerfeld_coefficient_mJ_per_K2_per_mol_of_atoms": 0.77, "density_g_per_cm3": 7.61, "volume_Å3_per_atom": 24.22, "magnetic_order": "none", "formation_energy_with_spin_orbit_eV_per_atom": -0.58, "band_gap_with_spin_orbit_eV": 0.0, "states_at_fermi_level_with_spin_orbit_per_eV_per_atom": 0.31, "dimensions_of_bonding": 3, "is_polar": false, "nearest_neighbours_Å": {"Sn–Sb": 2.88, "Zr–Sb": 3.06}, "neighbours": {"Zr": "7 Sb (1 at 3.06, 4 at 3.07 and 2 at 3.09 Å) and 2 Sn at 3.09 Å", "Sn": "4 Sb at 2.88 Å and 4 Zr at 3.09 Å", "Sb1": "4 Sn at 2.88 Å and 4 Zr at 3.09 Å", "Sb2": "5 Zr (1 at 3.06 and 4 at 3.07 Å) and 4 Sb at 3.51 Å"}, "lowest_mixture_of_other_formulas": [{"formula": "Zr4SnSb7", "space_group": "Pm", "share_of_atoms": 0.667, "formation_energy_eV_per_atom": -0.622, "structure_is_by_analogy": true}, {"formula": "ZrSnSb", "space_group": "P4/nmm", "share_of_atoms": 0.333, "formation_energy_eV_per_atom": -0.546, "structure_is_by_analogy": true}], "energy_above_that_mixture_meV_per_atom": 20}, "structure": {"cell": {"a": 4.072, "c": 8.767}, "sites": [["Zr", "2g", 0, 0.5, 0.2646], ["Sn", "1a", 0, 0, 0], ["Sb", "1b", 0.5, 0.5, 0], ["Sb", "2g", 0, 0.5, 0.6142]], "relaxed_in": "r²SCAN", "before_relaxation": {"source": "a calculated one, made by putting other elements into a structure from the Materials Project or the Crystallography Open Database and relaxing it with the learned potential PET-OMat", "space_group": "P-4m2", "cell": {"a": 4.08, "c": 8.799}, "sites": [["Zr", "2g", 0, 0.5, 0.2649], ["Sn", "1a", 0, 0, 0], ["Sb", "1b", 0.5, 0.5, 0], ["Sb", "2g", 0, 0.5, 0.6144]]}}, "notes_on_the_results": {"notes": ["The crystal lies 28 meV per atom above another structure of this formula, one from our own calculations in space group Pmc2_1. That structure has a formation energy of −0.606 eV per atom and 24.1 Å³ per atom, and is listed with 12 atoms in its primitive cell. On its own mesh of k-points, that structure's gap is zero in r²SCAN.", "No lower state came from starting with parallel spins."]}, "run_times": {"relaxation_and_ground_state": ["r²SCAN single point, 5 runs (6 atoms): from 7 s (64 k-points, spin-polarised) to 18 s (216 k-points, spin-polarised, light settings) on 4 vCPUs, summing to 59 s.", "r²SCAN relaxation (6 atoms, 294 k-points, 5 steps): 18 s on 4 vCPUs (Intel Xeon 6975P-C).", "r²SCAN single point with band energies (6 atoms, 294 k-points, bands at 160 k-points): 10 s on 16 vCPUs (AMD EPYC).", "r²SCAN single point with density of states (6 atoms, 128 k-points, 1,024-point k-mesh for the density of states): 14 s on 4 vCPUs (Intel Xeon 6975P-C).", "r²SCAN+SOC single point with density of states (6 atoms, 128 k-points, 1,024-point k-mesh for the density of states): 55 s on 4 vCPUs (Intel Xeon 6975P-C).", "Together these used 12 vCPU-minutes."]}}